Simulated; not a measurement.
{"formula": "NaMnInCl4", "space_group": "P2_1/m", "property": "refractive index and optical absorption", "method": {"name": "r²SCAN+U+rVV10 by independent particles, moved to HSE06's gap, without excitons, local fields, phonons or spin–orbit coupling", "program": "dft", "known_error": "We have no test on magnets, and in our tests on 54 other crystals with direct gaps over 1.2 eV, it missed the refractive index measured below the gap by 3% on average."}, "notes": ["In a magnet one shift for all transitions is crude, and those within an ion's own shell, which colour many such crystals, are missing.", "Spin–orbit coupling, which is left out, may change the gap and this spectrum.", "The onsets share the error of HSE06's gap. We have no test on such salts of divalent manganese, and in our tests on ten ionic halides without moments, to which it gave 4 to 6 eV, HSE06 was 1.1 to 2.6 eV narrower than the measured band gap.", "The remaining notes are on the crystal's structure and ground state.", "In our tests on five chlorides and bromides, the gap in r²SCAN with a U was up to 1.5 eV too narrow.", "r²SCAN+U+rVV10 can choose the wrong magnetic order, or give one to a crystal that really has none."], "values": {"refractive_index_at_long_wavelengths": 1.84, "electronic_permittivity": 3.4, "refractive_index_at_589_nm": 1.9, "refractive_index_at_589_nm_by_polarisation": {"along b": 1.86, "along a": 1.9, "perpendicular to the ab plane": 1.94}, "birefringence_at_long_wavelengths": 0.073, "birefringence_at_589_nm": 0.082, "abbe_number": 22, "onset_of_direct_absorption_at_1_per_μm_eV": 4.49, "onset_above_band_gap_eV": 0.27, "onset_of_direct_absorption_at_10_per_μm_eV": 4.57, "direct_absorption_at_589_nm_per_μm": 0, "efficiency_of_an_ideal_solar_cell_0.5_μm_thick_by_direct_absorption_percent": 0.0}, "structure": {"cell": {"a": 6.75, "b": 6.928, "c": 8.423, "beta": 107.62}, "sites": [["Na", "2e", 0.2145, 0.25, 0.0572], ["Mn", "2e", 0.7622, 0.25, 0.1769], ["In", "2e", 0.2407, 0.25, 0.5594], ["Cl", "2e", 0.5282, 0.25, 0.9056], ["Cl", "2e", 0.5661, 0.25, 0.3644], ["Cl", "4f", -0.0046, 0.494, 0.7816]], "relaxed_in": "r²SCAN+U+rVV10 (U = 1.7 eV on Mn)", "starting_structure": "a calculated one from the Alexandria database"}, "ground_state": {"method": "r²SCAN+U+rVV10", "program": "dft", "energy_above_hull_meV_per_atom": 86, "magnetic_order": "antiferromagnetic"}, "notes_on_the_results": {"notes": ["Every transition is moved up by 0.62 eV, which makes the least direct gap 4.49 eV, as in HSE06. The band gap in HSE06 is 4.21 eV, and without phonons nothing is absorbed between the two.", "The transition across r²SCAN+U+rVV10's least direct gap is weak: its Kane energy 2|p|²/m is 0.06 eV, as a mean over polarisations. The first transition at that point whose mean Kane energy is 1 eV or more lies 0.46 eV higher. But absorption is strong just above that gap, so the transition across the least direct gap doesn't describe the edge.", "The polarisations' onsets lie close together: their spread, from where one reaches 1 per μm to where all do, is 0.05 eV.", "Up to 11 eV, the mean ε₂, smoothed by 0.1 eV, has a peak of 4.5 at 6.6 eV."]}, "run_times": {"this_property": ["HSE06 single point with band energies (28 atoms, 8 k-points, bands at 7 k-points, spin-polarised): 73 s on 32 vCPUs (Intel Xeon).", "r²SCAN+U+rVV10 single point with independent-particle optics (28 atoms, 60 k-points, 30-point k-mesh for the optics, 284 bands, k·p interpolation between the k-points, spin-polarised): 1.8 min on 16 vCPUs (AMD EPYC).", "r²SCAN+U+rVV10 single point with independent-particle optics (28 atoms, 60 k-points, 1 k-point for the optics, 86 empty bands, spin-polarised): 52 s on 16 vCPUs (AMD EPYC).", "Together these used 81 vCPU-minutes."]}}